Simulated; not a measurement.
{"formula": "SmCuSi", "space_group": "P6_3/mmc", "property": "surface energy and work function", "of": {"face": "(1 0 -1 2)", "termination": "CuSi, with 2 Sm at 0.44 Å beneath it as cut"}, "method": {"name": "r²SCAN on a slab", "program": "our DFT code", "known_error": "In our r²SCAN tests, work functions were 0.2 eV too low on average and up to 0.7 (37 faces of 16 crystals), and five elements' mean surface energies within 21% of measurement; compounds' are untested."}, "notes": ["The surface stress is rough: in our test on one face of a metal, it went from 0.8 to 1.9 N/m with the mesh and the thickness.", "The cut breaks 13.6 Sm–Cu (3.10 Å), 13.6 Sm–Si (3.10 Å) and 4.5 Cu–Si (2.39 Å) bonds per nm², for the two new faces together.", "The slab is bare and stoichiometric. A learned potential (PET-OMat) chose its cut and starting positions, from which r²SCAN relaxed it. A reconstruction may have been missed, and no other thickness was tried.", "The remaining notes are on the crystal's structure and ground state.", "Sm is calculated as trivalent, with its 4f electrons held in the core, so their moment and levels are left out. Its PAW file is pslibrary's, regenerated with an added f projector that was set by agreement with VASP."], "caution": "The crystal's structure or ground state is in some doubt; see the notes after the results.", "values": {"surface_energy_J_per_m2": 1.29, "work_function_eV": 3.64, "tensile_surface_stress_averaged_over_directions_N_per_m": 0.6, "outer_atoms_move_out_from_slab_middle_A": {"Cu": -0.2, "Si": -0.2}}, "structure": {"cell": {"a": 4.138, "c": 7.915}, "sites": [["Sm", "2a", 0, 0, 0], ["Cu", "2c", "1/3", "2/3", 0.25], ["Si", "2d", "1/3", "2/3", 0.75]], "relaxed_in": "r²SCAN", "starting_structure": "a measured one from the Crystallography Open Database", "slab": {"atoms": 30, "thickness_A": 13.3, "surface_cell": {"a": 4.14, "b": 10.68, "gamma": 90.0}}}, "ground_state": {"method": "r²SCAN", "program": "our DFT code", "energy_above_hull_meV_per_atom": 0, "magnetic_order_without_4f_moments": "none"}, "notes_on_the_results": {"notes": ["The remaining notes are on the crystal's structure and ground state.", "Learned potentials relaxed some other structures of this formula and put them higher, and DFT didn't calculate them, so one may still be lower."]}, "run_times": {"this_property": ["The learned potential PET-OMat, first guess at the structure, which DFT may not use (6 atoms): 8 s on 4 vCPUs (AMD EPYC).", "The learned potential PET-OMat, screening and relaxations of candidate slabs, 3 runs (at most 112 atoms): from 34 s (1 face) to 2.6 min (13 faces) on 16 vCPUs, summing to 4.3 min.", "Our DFT code, r²SCAN relaxation in a fixed cell, 5 runs (cell with vacuum): from 18 s (12 atoms, 81 k-points, 6 steps) to 52 s (24 atoms, 54 k-points, 6 steps) on 16 vCPUs (AMD EPYC), summing to 3.5 min.", "Our DFT code, r²SCAN single point, 5 runs: from 21 s (12 atoms, 1,008 k-points) to 46 s (24 atoms, 98 k-points, cell with vacuum) on 16 vCPUs (AMD EPYC), summing to 3.4 min.", "Our DFT code, r²SCAN single point, 4 runs: from 16 s (6 atoms, 1,764 k-points) to 93 s (6 atoms, 2,100 k-points) on 4 vCPUs (AMD EPYC), summing to 3.9 min.", "Together these used 3.2 vCPU-hours.", "These runs were for 5 cuts of its faces together."]}}